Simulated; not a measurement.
{"formula": "Y3MgZn4", "space_group": "R-3m", "property": "electric field gradients and quadrupole couplings", "method": {"name": "r²SCAN", "program": "dft", "known_error": "In our tests on 74 crystals, 83 quadrupole couplings of various elements lay typically 10% from the measured ones, and within 25% four times in five, though small ones can be far off."}, "notes": ["The gradients are for atoms at rest. Vzz is the tensor's principal value of largest size. A coupling is the size of eQVzz/h, for the isotope's tabulated quadrupole moment Q (Stone, IAEA, INDC(NDS)-0833, 2021). A site's number counts its element's sites in the structure's order."], "caution": "Some of these results are doubtful; see the notes after them.", "structure": {"cell": {"a": 4.915, "c": 24.504}, "sites": [["Y", "3a", 0, 0, 0], ["Y", "6c", 0, 0, 0.2445], ["Mg", "3b", 0, 0, 0.5], ["Zn", "6c", 0, 0, 0.1248], ["Zn", "6c", 0, 0, 0.3741]], "relaxed_in": "r²SCAN", "starting_structure": "a calculated one from the Alexandria database"}, "values": {"sites": {"Y1": {"Vzz_1e21_V_per_m2": -2.07, "asymmetry": 0.0}, "Y2": {"Vzz_1e21_V_per_m2": -0.69, "asymmetry": 0.0}, "Mg": {"Vzz_1e21_V_per_m2": 0.79, "asymmetry": 0.0, "isotope": "25Mg", "quadrupole_coupling_size_MHz": 3.79, "highest_NQR_line_MHz": 1.14}, "Zn1": {"Vzz_1e21_V_per_m2": -1.04, "asymmetry": 0.0, "Vzz_axis": "along c (towards a neighbouring Y)", "isotope": "67Zn", "quadrupole_coupling_size_MHz": 3.07, "highest_NQR_line_MHz": 0.92}, "Zn2": {"Vzz_1e21_V_per_m2": 0.79, "asymmetry": 0.0, "Vzz_axis": "along c (along its bonds to Mg and Y)", "isotope": "67Zn", "quadrupole_coupling_size_MHz": 2.34, "highest_NQR_line_MHz": 0.702}}}, "ground_state": {"method": "r²SCAN", "program": "dft", "energy_above_hull_meV_per_atom": 35, "magnetic_order": "none"}, "notes_on_the_results": {"notes": ["At Y1, Y2 and Mg, a coarser mesh of k-points may change the gradient by up to a quarter, or by 0.04 × 10²¹ V/m² where it is small."]}, "run_times": {"this_property": ["r²SCAN single point with electric field gradients, 2 runs (8 atoms): 8 s (1,323 k-points) and 16 s (2,704 k-points) on 16 vCPUs (AMD EPYC)."]}}